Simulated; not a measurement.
{"formula": "CsErZnTe3", "space_group": "Cmcm", "property": "infrared spectrum", "method": {"name": "r²SCAN+rVV10, from the harmonic vibrations at Γ and the Born charges, with the response to a field in r²SCAN", "program": "our DFT code", "known_error": "In our tests of r²SCAN on 200 measured infrared and Raman lines of 41 crystals, half of the frequencies were within 1.6% and nine in ten within 7%, soft ones worst, but no intensity was compared with a measurement; none of those tests used our PAW files with 4f in the core."}, "notes": ["By symmetry, the optical modes are 5Ag + 4B1g + B2g + 5B3g, seen in Raman spectra alone; 6B1u + 6B2u + 4B3u, seen in infrared spectra alone; and 2Au, seen in neither.", "Only a few kinds of bond are examined in naming a mode's motion, so it may also stretch others.", "The lines are at their harmonic, transverse frequencies. Stability away from Γ wasn't calculated. Intensities are areas, averaged over directions and for a mole of the formula as it's written. A relative one has the largest as 100, and is null where symmetry forbids the line. Brackets give the direction of the field that is absorbed. Only the main shares of the kinetic energy are given.", "The values leave out spin–orbit coupling.", "The remaining notes are on the crystal's structure and ground state.", "Er is calculated as trivalent, with its 4f electrons held in the core, so their moment and levels are left out. Its PAW file is pslibrary's, regenerated with an added f projector that was set by agreement with VASP.", "The gap in r²SCAN+rVV10 is typically 20 to 30% too narrow, by our tests.", "With spin–orbit coupling a gap in r²SCAN+rVV10 is usually too narrow, so it needn't be nearer the real one than the gap without.", "The ground state's values with spin–orbit coupling are our DFT code's without it, plus the changes that VASP finds in r²SCAN, since our DFT code can't add it with our PAW files that hold 4f electrons in the core."], "caution": "Some of these results are doubtful; see the notes after them.", "values": {"infrared_active_lines": 16, "strongest_line_cm-1": 105, "its_intensity_km_per_mol": 229, "total_intensity_km_per_mol": 769, "highest_polar_longitudinal_frequency_cm-1": 199, "lines": [{"frequency_cm-1": 29, "symmetry": "B1u (∥ c)", "relative_intensity": 0, "raman_active": false, "kinetic_energy": "Te 39%, Er 31%, Cs 30%"}, {"frequency_cm-1": 39, "symmetry": "Au", "relative_intensity": null, "raman_active": false, "kinetic_energy": "Te 52%, Er 48%"}, {"frequency_cm-1": 42, "symmetry": "B1g", "relative_intensity": null, "raman_active": true, "kinetic_energy": "Cs 61%, Te 26%"}, {"frequency_cm-1": 45, "symmetry": "Ag", "relative_intensity": null, "raman_active": true, "kinetic_energy": "Te 46%, Cs 33%, Zn 21%"}, {"frequency_cm-1": 49, "symmetry": "B3g", "relative_intensity": null, "raman_active": true, "kinetic_energy": "Cs 96%"}, {"frequency_cm-1": 54, "symmetry": "B3u (∥ a)", "relative_intensity": 0, "raman_active": false, "kinetic_energy": "Cs 52%, Er 26%, Te 19%"}, {"frequency_cm-1": 59, "symmetry": "B1u (∥ c)", "relative_intensity": 0, "raman_active": false, "kinetic_energy": "Cs 44%, Te 28%, Er 28%"}, {"frequency_cm-1": 60, "symmetry": "B3u (∥ a)", "relative_intensity": 1, "raman_active": false, "kinetic_energy": "Te 39%, Cs 30%, Zn 28%"}, {"frequency_cm-1": 61, "symmetry": "B1g", "relative_intensity": null, "raman_active": true, "kinetic_energy": "Te 36%, Cs 36%, Zn 29%"}, {"frequency_cm-1": 64, "symmetry": "B2u (∥ b)", "relative_intensity": 0, "raman_active": false, "kinetic_energy": "Te 59%, Er 22%, Zn 18%"}, {"frequency_cm-1": 64, "symmetry": "B3g", "relative_intensity": null, "raman_active": true, "kinetic_energy": "Te 74%, Zn 26%"}, {"frequency_cm-1": 66, "symmetry": "Ag", "relative_intensity": null, "raman_active": true, "kinetic_energy": "Cs 63%, Te 28%"}, {"frequency_cm-1": 68, "symmetry": "B1u (∥ c)", "relative_intensity": 22, "raman_active": false, "kinetic_energy": "Te 46%, Er 31%, Zn 15%"}, {"frequency_cm-1": 70, "symmetry": "B2u (∥ b)", "relative_intensity": 16, "raman_active": false, "kinetic_energy": "Cs 79%"}, {"frequency_cm-1": 92, "symmetry": "B2g", "relative_intensity": null, "raman_active": true, "kinetic_energy": "Te 100%"}, {"frequency_cm-1": 95, "symmetry": "B1g", "relative_intensity": null, "raman_active": true, "kinetic_energy": "Te 96%"}, {"frequency_cm-1": 98, "symmetry": "B2u (∥ b)", "relative_intensity": 0, "raman_active": false, "kinetic_energy": "Er 76%, Zn 15%"}, {"frequency_cm-1": 105, "symmetry": "Au", "relative_intensity": null, "raman_active": false, "kinetic_energy": "Er 52%, Te 48%"}, {"frequency_cm-1": 105, "symmetry": "B3u (∥ a)", "relative_intensity": 100, "raman_active": false, "kinetic_energy": "Te 50%, Er 48%"}, {"frequency_cm-1": 109, "symmetry": "B3g", "relative_intensity": null, "raman_active": true, "kinetic_energy": "Te 95%"}, {"frequency_cm-1": 117, "symmetry": "Ag", "relative_intensity": null, "raman_active": true, "kinetic_energy": "Te 96%"}, {"frequency_cm-1": 123, "symmetry": "B2u (∥ b)", "relative_intensity": 1, "raman_active": false, "kinetic_energy": "Te 93%"}, {"frequency_cm-1": 125, "symmetry": "B1u (∥ c)", "relative_intensity": 80, "raman_active": false, "kinetic_energy": "Er 45%, Te 44%"}, {"frequency_cm-1": 128, "symmetry": "B1g", "relative_intensity": null, "raman_active": true, "kinetic_energy": "Zn 58%, Te 41%", "motion": "stretches Zn–Te"}, {"frequency_cm-1": 128, "symmetry": "Ag", "relative_intensity": null, "raman_active": true, "kinetic_energy": "Te 97%"}, {"frequency_cm-1": 130, "symmetry": "B3u (∥ a)", "relative_intensity": 40, "raman_active": false, "kinetic_energy": "Zn 59%, Te 41%", "motion": "stretches Zn–Te"}, {"frequency_cm-1": 136, "symmetry": "B1u (∥ c)", "relative_intensity": 26, "raman_active": false, "kinetic_energy": "Te 63%, Er 36%"}, {"frequency_cm-1": 136, "symmetry": "B3g", "relative_intensity": null, "raman_active": true, "kinetic_energy": "Te 99%"}, {"frequency_cm-1": 142, "symmetry": "B2u (∥ b)", "relative_intensity": 11, "raman_active": false, "kinetic_energy": "Er 56%, Te 42%"}, {"frequency_cm-1": 164, "symmetry": "Ag", "relative_intensity": null, "raman_active": true, "kinetic_energy": "Zn 67%, Te 33%", "motion": "stretches Zn–Te"}, {"frequency_cm-1": 184, "symmetry": "B2u (∥ b)", "relative_intensity": 16, "raman_active": false, "kinetic_energy": "Zn 54%, Te 32%", "motion": "stretches Zn–Te"}, {"frequency_cm-1": 190, "symmetry": "B3g", "relative_intensity": null, "raman_active": true, "kinetic_energy": "Zn 71%, Te 28%", "motion": "stretches Zn–Te"}, {"frequency_cm-1": 191, "symmetry": "B1u (∥ c)", "relative_intensity": 22, "raman_active": false, "kinetic_energy": "Zn 64%, Te 29%", "motion": "stretches Zn–Te"}]}, "structure": {"cell": {"a": 4.353, "b": 16.746, "c": 11.537}, "sites": [["Cs", "4c", 0, 0.2552, 0.25], ["Er", "4a", 0, 0, 0], ["Zn", "4c", 0, 0.5402, 0.25], ["Te", "4c", 0, 0.942, 0.25], ["Te", "8f", 0, 0.3779, 0.5555]], "relaxed_in": "r²SCAN+rVV10", "starting_structure": "a measured one from the Crystallography Open Database"}, "ground_state": {"method": "r²SCAN+rVV10", "program": "our DFT code", "energy_above_hull_meV_per_atom": 0, "magnetic_order_without_4f_moments": "none"}, "notes_on_the_results": {"notes": ["The second strongest line, at 125 cm⁻¹, is 80% as strong as the strongest, so a small error could make them change places.", "The Born charges, as means over directions and each element's atoms, are 1.43 for Cs, 3.53 for Er, 1.54 for Zn and −2.17 for Te. A line's dipole needn't follow from the mean Born charges, since their principal values run from 1.09 to 1.93 for Cs, from 1.55 to 4.61 for Er, from 0.75 to 1.97 for Zn and from −3.23 to −1.13 for Te.", "The remaining notes are on the crystal's structure and ground state.", "The ground state's band edges weren't searched for again with spin–orbit coupling, so its gap with that may be too wide."]}, "run_times": {"this_property": ["Our DFT code, r²SCAN+rVV10 finite-difference Γ-point phonons with their ground state (12 atoms, 48 k-points): 6.8 min on 16 vCPUs (Intel Xeon).", "Our DFT code, r²SCAN DFPT permittivity and Born charges with their ground state (12 atoms, 48 k-points, 768-point k-mesh for the field's response in a reduced basis): 6.8 min on 16 vCPUs (AMD EPYC).", "Together these used 3.6 vCPU-hours."]}}